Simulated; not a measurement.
{"formula": "CsCaScF6", "space_group": "Imma", "property": "electric field gradients and quadrupole couplings", "method": {"name": "r²SCAN", "program": "dft", "known_error": "In our tests on 74 crystals, 83 quadrupole couplings of various elements lay typically 10% from the measured ones, and within 25% four times in five, though small ones can be far off."}, "notes": ["The gradients are for atoms at rest. Vzz is the tensor's principal value of largest size. A coupling is the size of eQVzz/h, for the isotope's tabulated quadrupole moment Q (Stone, IAEA, INDC(NDS)-0833, 2021). A site's number counts its element's sites in the structure's order.", "The remaining notes are on the crystal's structure and ground state.", "The gap of a halide in r²SCAN is typically 25 to 35% too narrow, by our tests."], "caution": "Some of these results are doubtful; see the notes after them.", "values": {"sites": {"Cs": {"Vzz_1e21_V_per_m2": -1.54, "asymmetry": 0.14, "isotope": "133Cs", "quadrupole_coupling_size_MHz": 0.128, "highest_NQR_line_MHz": 0.027}, "Ca": {"Vzz_1e21_V_per_m2": 2.77, "asymmetry": 0.61, "isotope": "43Ca", "quadrupole_coupling_size_MHz": 2.73, "highest_NQR_line_MHz": 0.562}, "Sc": {"Vzz_1e21_V_per_m2": 2.31, "asymmetry": 0.19, "Vzz_axis": "along a (towards a neighbouring F)", "isotope": "45Sc", "quadrupole_coupling_size_MHz": 12.3, "highest_NQR_line_MHz": 2.62}, "F1": {"Vzz_1e21_V_per_m2": 4.19, "asymmetry": 0.25}, "F2": {"Vzz_1e21_V_per_m2": -0.69, "asymmetry": 0.87}, "F3": {"Vzz_1e21_V_per_m2": 1.97, "asymmetry": 0.88}}}, "structure": {"cell": {"a": 7.881, "b": 7.888, "c": 11.052}, "sites": [["Cs", "4e", 0, 0.25, 0.6315], ["Ca", "4a", 0, 0, 0], ["Sc", "4c", 0.25, 0.25, 0.25], ["F", "4e", 0, 0.25, 0.2924], ["F", "4e", 0, 0.25, 0.9085], ["F", "16j", 0.2147, 0.0695, 0.1256]], "relaxed_in": "r²SCAN", "starting_structure": "a calculated one from the Alexandria database"}, "ground_state": {"method": "r²SCAN", "program": "dft", "energy_above_hull_meV_per_atom": 36, "magnetic_order": "none"}, "notes_on_the_results": {"notes": ["Where the asymmetry is near 1, Vzz's sign and axis say little."]}, "run_times": {"this_property": ["r²SCAN single point with electric field gradients (18 atoms, 5×5×5 k-mesh): 29 s on 4 vCPUs (Intel Xeon)."]}}